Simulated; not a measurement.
{"formula": "NaAc(CN2)2", "space_group": "I422", "property": "orbital make-up of the electronic states", "method": {"name": "r²SCAN, with Löwdin's projections of the states", "program": "our DFT code", "known_error": "In our tests on 61 crystals, our DFT code and VASP agreed within 0.05 eV on a centre and 1 point on a share nine times in ten, but another choice of orbitals often changes a share by 10 to 60% of itself, and typically moves a centre by 0.1 eV, or by 0.3 for an early metal's d and 0.7 for a metal's p."}, "notes": ["Our DFT code projects the states on free atoms' orbitals, made orthogonal by Löwdin's method, and our own script averages over energy, so counts and shares are approximate.", "A shell's centre is the mean energy of the middle 80% of its filled states, over all its element's atoms, and its marks are the means around their 10% and 90% points. Its count includes its share of the bonds, so a formally empty shell has one too.", "What a shell has below the lowest energy that is counted, as in the 2s bands of N, O and F, is left out, so its count can be short.", "Energies are from the valence-band top, and states are counted down to −12 eV. A shell may have gaps between its marks, so its centre is a mean and needn't be a level. Weight in a distant band can pull a mark far out, and the centre too.", "The shares of the highest filled and the lowest empty state are means over any states that are degenerate with them. Those within 0.3 eV can differ, since a flatter band nearby can outweigh that state.", "The rest of the states lies in shells that aren't named, such as most elements' outer s, or in no orbital, as between the atoms. Most metals' empty p shells aren't projected on, so their neighbours' counts and shares take in part of that weight.", "The d shell of Ac is wide enough to take in part of the neighbours' states, so its weight in the filled states can be too high.", "The f shell of Ac is empty in the free atom, so its count is mixed in from other states, and its weight in the filled states depends much on the projection.", "The values leave out spin–orbit coupling.", "The remaining notes are on the crystal's structure and ground state.", "The gap in r²SCAN is typically 20 to 30% too narrow, by our tests."], "structure": {"cell": {"a": 5.78, "c": 6.566}, "sites": [["Na", "2a", 0, 0, 0], ["Ac", "2b", 0, 0, 0.5], ["C", "4d", 0, 0.5, 0.25], ["N", "8j", 0.3497, 0.8497, 0.25]], "relaxed_in": "r²SCAN", "starting_structure": "a calculated one from the Alexandria database"}, "values": {"filled_shells": {"Ac 6d": {"electrons_per_atom": 1.2, "centre_eV": -3.48, "lower_mark_eV": -6.0, "upper_mark_eV": -0.7}, "Ac 5f": {"electrons_per_atom": 0.4, "centre_eV": -2.93, "lower_mark_eV": -5.6, "upper_mark_eV": -0.5}, "C 2p": {"electrons_per_atom": 1.9, "centre_eV": -4.62, "lower_mark_eV": -5.8, "upper_mark_eV": -3.5}, "N 2p": {"electrons_per_atom": 3.8, "centre_eV": -2.85, "lower_mark_eV": -5.6, "upper_mark_eV": -0.4}}, "shares_within_0.3_eV_of_the_valence_band_top_percent": {"N 2p": 92, "Ac 6d": 2, "Ac 5f": 2, "C 2p": 1, "the rest": 4}, "shares_within_0.3_eV_of_the_conduction_band_bottom_percent": {"Ac 6d": 60, "C 2p": 22, "N 2p": 11, "Ac 5f": 1, "the rest": 6}, "shares_of_the_highest_filled_state_percent": {"N 2p": 95, "Ac 5f": 1, "the rest": 4}, "shares_of_the_lowest_empty_state_percent": {"Ac 6d": 63, "C 2p": 20, "N 2p": 8, "the rest": 9}}, "ground_state": {"method": "r²SCAN", "program": "our DFT code", "energy_above_hull_meV_per_atom": 5, "magnetic_order": "none"}, "run_times": {"this_property": ["Our DFT code, r²SCAN single point with density of states (8 atoms, 6×6×6 k-mesh, 14×14×14 k-mesh for the density of states): 18 s on 16 vCPUs (Intel Xeon)."]}}